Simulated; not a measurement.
{"formula": "Fe2Ni2Ga", "space_group": "R-3m", "property": "relaxed structure and formation energy", "method": {"name": "r²SCAN", "program": "dft", "known_error": "On magnetic metals in our tests, it missed measured formation enthalpies by 0.08 eV per atom and volumes by 2% on average. Its competing phases and elements may have used any of our builds. Put on one zero, their energies agreed within 0.13 meV per atom in nine of ten, but about one magnetic run in fifty ended in another state."}, "notes": ["A learned potential took the relaxation's first steps, and DFT finished it. No distortion of lower symmetry was looked for, except any that an order of spins or orbitals brings, so the crystal may be unstable against one.", "The hull is built from a list of measured and predicted phases of these elements, in the same method. Most of those were relaxed by a learned potential and then loosely by DFT, which in a few left the potential's cell as it was.", "In our tests the cohesive energies of 22 transition metals missed by 0.4 eV per atom on average, and a compound carries its elements' errors in proportion.", "The states at the Fermi level are averaged over about 0.1 eV.", "The formation energy is relative to ferromagnetic bcc Fe, ferromagnetic fcc Ni and α-Ga.", "Our list of phases has no other structure of this formula, so none was compared.", "r²SCAN puts the magnetic metals Cr, Fe and Co too low in energy beside many of their compounds, so one that has been made can seem unstable, most of all where that element is among its competing phases. In our tests, the formation energies of CoSb, Co₂P, Zr₂Co, HfCo₂, FeGe, FeSi and Cr₃Si lay about 0.1 to 0.2 eV per atom above measured ones, but those of Pt's alloys with Cr or Fe (CrPt₃, FePt, FePt₃ and Fe₃Pt) lay about as far below.", "r²SCAN can give a metal moments that are too large, or that the real one lacks, and can choose the wrong order."], "caution": "Some of these results are doubtful; see the notes after them.", "values": {"formation_energy_eV_per_atom": -0.164, "energy_above_hull_meV_per_atom": 50, "cohesive_energy_eV_per_atom": 4.46, "band_gap_eV": 0.0, "states_at_fermi_level_per_eV_per_atom": 0.83, "unenhanced_sommerfeld_coefficient_mJ_per_K2_per_mol_of_atoms": 1.97, "density_g_per_cm3": 8.52, "volume_Å3_per_atom": 11.65, "magnetic_order": "ferromagnetic", "kind_of_order_is_decided_in_this_method": true, "net_moment_μB_per_formula_unit": 6.67, "dimensions_of_bonding": 3, "is_polar": false, "nearest_neighbours_Å": {"Fe–Ni": 2.45, "Ni–Ga": 2.45}, "neighbours": {"Fe": "7 Ni (3 at 2.45, 1 at 2.49 and 3 at 2.88 Å), 3 Fe at 2.47 Å and 4 Ga (1 at 2.55 and 3 at 2.84 Å)", "Ni": "7 Fe (3 at 2.45, 1 at 2.49 and 3 at 2.88 Å), 3 Ga at 2.45 Å and 4 Ni (1 at 2.54 and 3 at 2.85 Å)", "Ga": "6 Ni at 2.45 Å and 8 Fe (2 at 2.55 and 6 at 2.84 Å)"}, "shortest_distances_of_other_pairs_Å": {"Ga–Ga": 4.0}, "lowest_mixture_of_other_formulas": [{"formula": "Ni13Ga9", "space_group": "C2/m", "share_of_atoms": 0.489, "formation_energy_eV_per_atom": -0.376, "structure_is_from": "the Materials Project"}, {"formula": "Fe8Ni", "space_group": "I4/mmm", "share_of_atoms": 0.371, "formation_energy_eV_per_atom": -0.044, "structure_is_from": "Alexandria"}, {"formula": "FeNi", "space_group": "P4/mmm", "share_of_atoms": 0.14, "formation_energy_eV_per_atom": -0.105, "structure_is_from": "the Materials Project"}], "energy_above_that_mixture_meV_per_atom": 50}, "structure": {"cell": {"a": 3.999, "c": 12.624}, "sites": [["Fe", "6c", 0, 0, 0.2019], ["Ni", "6c", 0, 0, 0.3993], ["Ga", "3a", 0, 0, 0]], "relaxed_in": "r²SCAN", "before_relaxation": {"source": "a calculated one from the Alexandria database", "space_group": "C2/m", "cell": {"a": 7.9, "b": 3.626, "c": 5.542, "beta": 131.86}, "sites": [["Fe", "4i", 0.1999, 0, 0.6026], ["Ni", "4i", 0.4015, 0, 0.203], ["Ga", "2a", 0, 0, 0]]}}, "notes_on_the_results": {"notes": ["The crystal's relaxation moved far from the starting structure.", "The crystal's relaxation began in space group C2/m with 5 atoms in the primitive cell, and ended within 0.03 Å of the higher symmetry of space group R-3m."]}, "run_times": {"relaxation_and_ground_state": ["The learned potential PET-OMat, first guess at the structure, which DFT may not use (5 atoms): 14 s on 4 vCPUs (AMD EPYC).", "r²SCAN single point, 13 runs (5 atoms): from 9 s (567 k-points, light settings) to 20 s (567 k-points, spin-polarised, light settings) on 4 vCPUs (AMD EPYC), summing to 3.3 min.", "r²SCAN single point, 15 runs (spin-polarised): from 6 s (10 atoms, 280 k-points, light settings) to 17 s (10 atoms, 768 k-points) on 16 vCPUs (AMD EPYC), summing to 2.2 min.", "r²SCAN relaxation, 8 runs (spin-polarised): from 14 s (5 atoms, 672 k-points, 6 steps) to 53 s (20 atoms, 168 k-points, 7 steps) on 16 vCPUs (AMD EPYC), summing to 3.7 min.", "r²SCAN single point with band energies, 2 runs (5 atoms, 1,470 k-points, spin-polarised): 19 s (bands at 486 k-points) and 22 s (bands at 485 k-points) on 16 vCPUs (AMD EPYC).", "Together these used 2.0 vCPU-hours."]}}